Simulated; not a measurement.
{"material": "amorphous Ti₀.₆Ca₀.₄O₁.₆ on monolayer MoS₂", "family": "amorphous insulators on monolayer channels", "design": {"channel": "MoS2", "host": "Ti", "guest": "Ca", "share": 0.4, "nitrogen": 0}, "what": "one periodic stack of amorphous Ti₀.₆Ca₀.₄O₁.₆ and monolayer MoS₂, with two interfaces", "formula": "Ca18Mo12Ti27H8O76S24", "method": "A stack is periodic, with one perfect trigonal prismatic sheet of 12 formula units between the two faces of a film of the insulator. The film was melted and quenched alone by the learned potential PET-MAD, with every mass set to 25 u, and four hydrogens on each face, which extra anions balance (two H₂O in an oxide). Restraints kept it within 21 Å, the anions apart, and each hydrogen on an anion near its face. That potential, with D3's dispersion, laid the sheet on the film and set the stack's height. Then r²SCAN+rVV10 relaxed its atoms for up to about eight steps at Γ, and r²SCAN at one other k-point lined up the sheet and the film's middle by the potentials at their atoms. The insulator's edges are medians over 6 cells of the glass alone, which PET-MAD quenched and r²SCAN relaxed. They are from PBE0 with 1/ε∞ of exact exchange, in one snapshot of PET-MAD's zero-point and 300 K vibrations. The sheet is cut from the 2H crystal, as r²SCAN+rVV10 relaxes that. Its edges are the free sheet's in HSE06, each moved as spin–orbit coupling moves r²SCAN's. The code is our DFT code, but for the crystal, the spin–orbit shifts and the glass's ε∞, which are VASP's.", "check_against_measurements": {"summary": "This method failed its check, against 20 barriers for holes by photoemission on MoS₂ and WS₂ of one or more layers. A change of insulator was 1.31 eV off (root mean square), where 0.5 was allowed and predicting no change gives 1.28. The values were 1.0 eV off, and the worst, one each of TiO₂ and ZnO, 2.5 eV. Three changes of channel on silica were 0.95 eV off, against 0.57. Six conduction edges by internal photoemission were from 0.4 eV too low to 1.4 eV too high. These figures are from before hydrogen was tethered to the anions in the melt. The channel's gap, which the barrier for electrons subtracts, is unchecked, as are the density, the permittivity and the bonds.", "properties": {}}, "caveats": ["The barriers rest on the dipoles of the film's faces, which the potential and the assumed amount of hydrogen set, and the standard errors leave that out. The potential feels no long-range field, and nothing keeps a film unpolarised. So a stack's barriers are for the film's middle, between faces whose own can differ by 2 eV. An insulator that is grown on a sheet may meet it quite differently, and its screening of the sheet's gap isn't included.", "A stack has a gap if r²SCAN gives it over 0.3 eV at its one k-point. The others are averaged in, and the mean is unsound if they are the majority.", "By our own rule, a cell is partly crystallised if its cations' strongest Bragg peak is over half a perfect crystal's. Glassy ones have 0.15 to 0.4 of it, and some lie between.", "The hybrid's gaps of these glasses can miss those of real films by about 2 eV either way. Silica's is 9.9 eV against a measured 8.9 (Afanas'ev and Stesmans, 2000).", "The quick quench leaves defects in some films, such as molecules of water, or silicon with under four anions."], "against_photoemission": "This very pair wasn't compared. In the check's TiO₂ on monolayer MoS₂, the barrier for holes is within 0.1 eV of one group's measured value. In the check's TiO₂ on multilayer MoS₂, the barrier for holes is 2.49 eV above one group's measured value. Those two groups' measurements conflict by about 2.5 eV, once the calculated change with thickness is allowed for. This design may miss by another amount.", "this_stack": {"electron_barrier_ev": 2.215, "hole_barrier_ev": 1.185, "r2scan_gap_at_one_k_point_ev": 2.098}, "mean_of_all_stacks": {"electron_barrier_ev": 2.148, "hole_barrier_ev": 1.252, "percent_with_a_gap": 100.0}, "partly_crystallised": false, "strongest_bragg_peak_of_the_cations": 0.264, "closest_pair_across_without_hydrogen": {"atoms": "S–O", "angstrom": 2.89}, "hydrogens_on_no_anion": 0, "oxygens_with_two_or_more_hydrogens": 2, "quench_ps": 15.0, "structure_from_learned_potential": {"lattice_angstrom": [[11.0, 0.0, 0.0], [-5.5, 9.526, 0.0], [0.0, 0.0, 24.509]], "sites_fractional": [["Mo", 0.1705, 0.6725, 0.0542], ["S", 0.8372, 0.3394, 0.9918], ["S", 0.8378, 0.3399, 0.1177], ["Mo", 0.3379, 0.0067, 0.0543], ["S", 0.0051, 0.6738, 0.9909], ["S", 0.0049, 0.6727, 0.1178], ["Mo", 0.1709, 0.1722, 0.0549], ["S", 0.8387, 0.8398, 0.9915], ["S", 0.8392, 0.84, 0.1188], ["Mo", 0.337, 0.5064, 0.0545], ["S", 0.0044, 0.1709, 0.9916], ["S", 0.005, 0.173, 0.1184], ["Mo", 0.5048, 0.8419, 0.0552], ["S", 0.1709, 0.5062, 0.9908], ["S", 0.1706, 0.5067, 0.118], ["Mo", 0.5057, 0.3397, 0.0541], ["S", 0.1705, 0.0063, 0.9912], ["S", 0.1711, 0.0062, 0.1181], ["Mo", 0.6731, 0.6737, 0.0551], ["S", 0.3373, 0.3394, 0.9914], ["S", 0.339, 0.3403, 0.1179], ["Mo", 0.8381, 0.0056, 0.0552], ["S", 0.5068, 0.6765, 0.9927], ["S", 0.503, 0.6742, 0.1174], ["Mo", 0.6706, 0.1722, 0.0545], ["S", 0.3385, 0.8395, 0.9909], ["S", 0.336, 0.8395, 0.1178], ["Mo", 0.8387, 0.5071, 0.0541], ["S", 0.5049, 0.1729, 0.9904], ["S", 0.505, 0.1735, 0.1178], ["Mo", 0.0048, 0.8394, 0.0547], ["S", 0.672, 0.5077, 0.9908], ["S", 0.6727, 0.505, 0.1175], ["Mo", 0.0046, 0.3388, 0.0546], ["S", 0.6722, 0.0059, 0.9916], ["S", 0.6715, 0.0075, 0.1184], ["O", 0.3107, 0.8476, 0.8361], ["Ti", 0.4404, 0.2256, 0.5595], ["O", 0.922, 0.3438, 0.7605], ["O", 0.6361, 0.2913, 0.525], ["Ti", 0.3657, 0.2111, 0.286], ["Ca", 0.6937, 0.3194, 0.325], ["Ti", 0.9874, 0.9878, 0.329], ["Ca", 0.2254, 0.9018, 0.3072], ["O", 0.7565, 0.9057, 0.4626], ["Ti", 0.5377, 0.8887, 0.734], ["O", 0.6312, 0.6284, 0.2188], ["Ca", 0.1669, 0.5264, 0.5917], ["O", 0.208, 0.3186, 0.3875], ["O", 0.5492, 0.3584, 0.614], ["O", 0.2501, 0.1806, 0.5877], ["Ca", 0.7178, 0.2176, 0.7117], ["O", 0.7137, 0.2067, 0.6175], ["O", 0.2213, 0.554, 0.8077], ["Ca", 0.8252, 0.0802, 0.8324], ["O", 0.3859, 0.508, 0.5646], ["O", 0.4216, 0.5595, 0.8825], ["O", 0.7888, 0.5577, 0.5514], ["O", 0.0736, 0.7088, 0.3726], ["Ca", 0.033, 0.3289, 0.4372], ["O", 0.3857, 0.2856, 0.4989], ["O", 0.6318, 0.32, 0.7785], ["O", 0.0068, 0.568, 0.8262], ["O", 0.8114, 0.2025, 0.3941], ["Ti", 0.9556, 0.7531, 0.4108], ["O", 0.5811, 0.0496, 0.4694], ["O", 0.0832, 0.2788, 0.5861], ["O", 0.5147, 0.62, 0.3189], ["O", 0.5679, 0.8303, 0.6699], ["O", 0.0964, 0.2658, 0.792], ["Ti", 0.7496, 0.3923, 0.5981], ["Ca", 0.4321, 0.0809, 0.8052], ["O", 0.2944, 0.3576, 0.2674], ["O", 0.7118, 0.7008, 0.6296], ["O", 0.4642, 0.5422, 0.6601], ["Ti", 0.0949, 0.1323, 0.6274], ["Ti", 0.9496, 0.5687, 0.5175], ["Ca", 0.4856, 0.802, 0.8707], ["O", 0.4489, 0.7748, 0.4681], ["Ti", 0.5424, 0.4122, 0.7937], ["O", 0.9528, 0.2969, 0.8795], ["O", 0.1041, 0.1816, 0.4843], ["O", 0.8512, 0.204, 0.5107], ["O", 0.6627, 0.5709, 0.738], ["O", 0.3212, 0.9782, 0.4206], ["Ti", 0.0375, 0.4253, 0.8214], ["O", 0.2175, 0.4606, 0.4929], ["O", 0.9201, 0.0175, 0.5927], ["O", 0.0384, 0.9498, 0.6681], ["O", 0.7284, 0.8527, 0.8595], ["O", 0.7752, 0.4647, 0.6678], ["O", 0.9635, 0.7426, 0.4839], ["O", 0.8705, 0.5153, 0.2943], ["Ti", 0.2028, 0.7166, 0.7894], ["O", 0.7237, 0.0113, 0.7511], ["Ca", 0.8569, 0.5369, 0.7543], ["Ca", 0.3073, 0.8623, 0.5004], ["O", 0.9274, 0.435, 0.5752], ["O", 0.7118, 0.1408, 0.2817], ["O", 0.3298, 0.7588, 0.7352], ["O", 0.4335, 0.9389, 0.2479], ["Ti", 0.4126, 0.5991, 0.4944], ["Ti", 0.5052, 0.6797, 0.6053], ["O", 0.132, 0.6649, 0.5315], ["O", 0.903, 0.1751, 0.667], ["O", 0.4973, 0.5548, 0.4452], ["Ca", 0.6314, 0.4624, 0.4622], ["O", 0.091, 0.4406, 0.3327], ["Ti", 0.4971, 0.0648, 0.3974], ["Ti", 0.0497, 0.5816, 0.3154], ["Ti", 0.7639, 0.0709, 0.3418], ["O", 0.9902, 0.8605, 0.287], ["Ti", 0.726, 0.2435, 0.4715], ["Ca", 0.8315, 0.799, 0.5451], ["O", 0.0708, 0.7468, 0.7444], ["O", 0.597, 0.7304, 0.5366], ["O", 0.9721, 0.1554, 0.315], ["O", 0.5013, 0.0313, 0.7182], ["Ti", 0.7, 0.7392, 0.8046], ["Ti", 0.6294, 0.9119, 0.4999], ["O", 0.608, 0.2635, 0.4153], ["O", 0.8801, 0.441, 0.4602], ["O", 0.3812, 0.2609, 0.8295], ["O", 0.155, 0.214, 0.6982], ["Ti", 0.1508, 0.3145, 0.322], ["Ti", 0.0404, 0.297, 0.7131], ["Ti", 0.0511, 0.8987, 0.7362], ["O", 0.7763, 0.647, 0.3901], ["Ti", 0.2418, 0.232, 0.7754], ["Ca", 0.7845, 0.6612, 0.2929], ["O", 0.0206, 0.9412, 0.3982], ["Ti", 0.4793, 0.5091, 0.2661], ["Ti", 0.8498, 0.1586, 0.5834], ["Ti", 0.2205, 0.3035, 0.5294], ["O", 0.6051, 0.05, 0.8559], ["O", 0.4494, 0.1309, 0.3316], ["O", 0.8736, 0.8463, 0.7636], ["O", 0.5738, 0.9615, 0.3653], ["O", 0.3933, 0.3835, 0.7463], ["O", 0.1935, 0.1178, 0.324], ["O", 0.1419, 0.462, 0.6849], ["O", 0.643, 0.5666, 0.8403], ["Ca", 0.6076, 0.7556, 0.3915], ["Ti", 0.6248, 0.5322, 0.6632], ["Ca", 0.8042, 0.9175, 0.6778], ["O", 0.3848, 0.7428, 0.5918], ["O", 0.5389, 0.7404, 0.7834], ["O", 0.5485, 0.3958, 0.2858], ["Ca", 0.2344, 0.141, 0.4232], ["O", 0.393, 0.0462, 0.5617], ["Ca", 0.3535, 0.5651, 0.7317], ["O", 0.6829, 0.9878, 0.5713], ["O", 0.2023, 0.0452, 0.7703], ["O", 0.7885, 0.9109, 0.3367], ["O", 0.3342, 0.1069, 0.2312], ["Ca", 0.4978, 0.9764, 0.6214], ["O", 0.1662, 0.697, 0.2683], ["H", 0.6227, 0.0685, 0.2663], ["H", 0.3791, 0.8461, 0.2323], ["H", 0.4053, 0.0001, 0.2287], ["H", 0.642, 0.7109, 0.2008], ["H", 0.3596, 0.4821, 0.9055], ["H", 0.5059, 0.5509, 0.8765], ["H", 0.9204, 0.3218, 0.9121], ["H", 0.6156, 0.1005, 0.8894]]}, "structure_after_r2scan": {"lattice_angstrom": [[11.0, 0.0, 0.0], [-5.5, 9.526, 0.0], [0.0, 0.0, 24.509]], "sites_fractional": [["Mo", 0.2227, 0.7458, 0.0569], ["S", 0.8903, 0.4127, 0.9939], ["S", 0.8897, 0.4136, 0.1212], ["Mo", 0.3891, 0.0801, 0.0571], ["S", 0.0566, 0.7466, 0.9931], ["S", 0.0567, 0.7462, 0.121], ["Mo", 0.2229, 0.2454, 0.0587], ["S", 0.89, 0.9136, 0.9936], ["S", 0.8899, 0.9125, 0.1213], ["Mo", 0.3896, 0.5796, 0.0577], ["S", 0.0581, 0.2459, 0.9947], ["S", 0.0558, 0.2459, 0.1221], ["Mo", 0.5566, 0.9145, 0.0569], ["S", 0.2231, 0.5785, 0.9936], ["S", 0.2231, 0.5802, 0.1214], ["Mo", 0.5575, 0.4133, 0.0581], ["S", 0.2227, 0.0807, 0.9936], ["S", 0.222, 0.0777, 0.1213], ["Mo", 0.7236, 0.7468, 0.0572], ["S", 0.3892, 0.4109, 0.9954], ["S", 0.3907, 0.4135, 0.1222], ["Mo", 0.89, 0.0796, 0.0578], ["S", 0.5561, 0.7471, 0.9938], ["S", 0.5568, 0.749, 0.1202], ["Mo", 0.723, 0.2464, 0.0575], ["S", 0.3893, 0.9132, 0.9929], ["S", 0.3889, 0.9132, 0.1202], ["Mo", 0.8903, 0.5802, 0.0569], ["S", 0.5567, 0.2472, 0.9937], ["S", 0.5561, 0.2455, 0.1215], ["Mo", 0.0564, 0.9128, 0.0571], ["S", 0.7226, 0.5796, 0.9935], ["S", 0.7255, 0.581, 0.121], ["Mo", 0.0568, 0.4127, 0.0578], ["S", 0.7244, 0.0807, 0.9935], ["S", 0.7226, 0.0798, 0.1213], ["O", 0.2965, 0.8288, 0.8387], ["Ti", 0.4261, 0.2021, 0.559], ["O", 0.9115, 0.3273, 0.7598], ["O", 0.621, 0.2654, 0.5252], ["Ti", 0.3572, 0.1971, 0.2843], ["Ca", 0.6815, 0.3066, 0.3251], ["Ti", 0.9721, 0.9638, 0.324], ["Ca", 0.2122, 0.8835, 0.3115], ["O", 0.7413, 0.8789, 0.4608], ["Ti", 0.5267, 0.8708, 0.7334], ["O", 0.5985, 0.6314, 0.2265], ["Ca", 0.1533, 0.5058, 0.5892], ["O", 0.1863, 0.2889, 0.3848], ["O", 0.5358, 0.3355, 0.6137], ["O", 0.2375, 0.159, 0.5883], ["Ca", 0.705, 0.1985, 0.7109], ["O", 0.7035, 0.1848, 0.617], ["O", 0.2103, 0.5339, 0.8097], ["Ca", 0.8173, 0.062, 0.8309], ["O", 0.3721, 0.4833, 0.564], ["O", 0.4165, 0.561, 0.8924], ["O", 0.7722, 0.5334, 0.5505], ["O", 0.0528, 0.6805, 0.368], ["Ca", 0.0183, 0.3027, 0.4374], ["O", 0.3722, 0.2614, 0.498], ["O", 0.6176, 0.2994, 0.7778], ["O", 0.9926, 0.5479, 0.8266], ["O", 0.8003, 0.1766, 0.3936], ["Ti", 0.9336, 0.7246, 0.4054], ["O", 0.5664, 0.0244, 0.4679], ["O", 0.071, 0.2571, 0.5851], ["O", 0.4427, 0.5866, 0.3248], ["O", 0.553, 0.8081, 0.6697], ["O", 0.0814, 0.244, 0.7928], ["Ti", 0.7364, 0.3706, 0.597], ["Ca", 0.4172, 0.0611, 0.8036], ["O", 0.2749, 0.332, 0.2642], ["O", 0.6985, 0.6775, 0.6291], ["O", 0.4508, 0.5193, 0.6601], ["Ti", 0.0814, 0.1131, 0.6274], ["Ti", 0.9344, 0.5462, 0.5156], ["Ca", 0.4795, 0.7926, 0.8701], ["O", 0.4353, 0.7492, 0.4665], ["Ti", 0.5283, 0.3922, 0.7941], ["O", 0.9323, 0.2765, 0.8798], ["O", 0.092, 0.1566, 0.4835], ["O", 0.8387, 0.1818, 0.5104], ["O", 0.6511, 0.5512, 0.7385], ["O", 0.3072, 0.9532, 0.416], ["Ti", 0.0236, 0.406, 0.8215], ["O", 0.2058, 0.4358, 0.4915], ["O", 0.9066, 0.9945, 0.5923], ["O", 0.0252, 0.9293, 0.6689], ["O", 0.7159, 0.8349, 0.8599], ["O", 0.7605, 0.4416, 0.6674], ["O", 0.9325, 0.7092, 0.4787], ["O", 0.8598, 0.4906, 0.2861], ["Ti", 0.1905, 0.6975, 0.7918], ["O", 0.7124, 0.9935, 0.7502], ["Ca", 0.845, 0.5165, 0.7531], ["Ca", 0.2973, 0.8409, 0.497], ["O", 0.9156, 0.4173, 0.5742], ["O", 0.6977, 0.1261, 0.2813], ["O", 0.3185, 0.7419, 0.7384], ["O", 0.4135, 0.9106, 0.252], ["Ti", 0.4015, 0.5747, 0.4931], ["Ti", 0.4902, 0.654, 0.6043], ["O", 0.1177, 0.6465, 0.5277], ["O", 0.8941, 0.1534, 0.6662], ["O", 0.4902, 0.5334, 0.4447], ["Ca", 0.6214, 0.4395, 0.4624], ["O", 0.073, 0.4172, 0.3294], ["Ti", 0.486, 0.0444, 0.3947], ["Ti", 0.0374, 0.5597, 0.3097], ["Ti", 0.752, 0.0504, 0.3395], ["O", 0.9756, 0.8384, 0.2812], ["Ti", 0.7101, 0.2176, 0.4713], ["Ca", 0.8166, 0.7749, 0.5437], ["O", 0.0592, 0.7269, 0.7454], ["O", 0.583, 0.7066, 0.5358], ["O", 0.9577, 0.1314, 0.3096], ["O", 0.489, 0.0118, 0.7168], ["Ti", 0.687, 0.7197, 0.8054], ["Ti", 0.615, 0.8864, 0.4985], ["O", 0.5978, 0.2416, 0.4151], ["O", 0.8632, 0.4157, 0.4596], ["O", 0.3672, 0.2412, 0.8295], ["O", 0.1449, 0.1961, 0.6985], ["Ti", 0.133, 0.2917, 0.319], ["Ti", 0.0285, 0.2774, 0.7125], ["Ti", 0.0384, 0.8784, 0.7367], ["O", 0.7579, 0.62, 0.3807], ["Ti", 0.2279, 0.2122, 0.7752], ["Ca", 0.7756, 0.6351, 0.2831], ["O", 0.0071, 0.9143, 0.3928], ["Ti", 0.4499, 0.4946, 0.2717], ["Ti", 0.8348, 0.133, 0.5824], ["Ti", 0.2087, 0.2801, 0.5286], ["O", 0.5959, 0.0347, 0.8541], ["O", 0.4416, 0.1192, 0.3311], ["O", 0.8619, 0.8284, 0.7645], ["O", 0.5624, 0.9417, 0.3632], ["O", 0.3799, 0.3681, 0.7476], ["O", 0.1818, 0.0914, 0.32], ["O", 0.1305, 0.4421, 0.6837], ["O", 0.6206, 0.5459, 0.8415], ["Ca", 0.591, 0.731, 0.3882], ["Ti", 0.6118, 0.5096, 0.6634], ["Ca", 0.7907, 0.8942, 0.6773], ["O", 0.371, 0.719, 0.5907], ["O", 0.5276, 0.723, 0.7836], ["O", 0.5346, 0.3915, 0.2898], ["Ca", 0.2192, 0.1171, 0.4207], ["O", 0.3786, 0.0222, 0.5598], ["Ca", 0.3411, 0.5493, 0.7302], ["O", 0.6672, 0.9629, 0.57], ["O", 0.1906, 0.0256, 0.7701], ["O", 0.7732, 0.8881, 0.3333], ["O", 0.3458, 0.1052, 0.2278], ["Ca", 0.4838, 0.9538, 0.6203], ["O", 0.1602, 0.6829, 0.2658], ["H", 0.6058, 0.0539, 0.2681], ["H", 0.3423, 0.8155, 0.2414], ["H", 0.395, 0.9763, 0.2311], ["H", 0.6068, 0.7221, 0.221], ["H", 0.3284, 0.4795, 0.8829], ["H", 0.4917, 0.5429, 0.8793], ["H", 0.8991, 0.3077, 0.9103], ["H", 0.6122, 0.0929, 0.8858]]}, "definitions": "The barrier for holes is the channel's valence edge less the insulator's, and that for electrons is the insulator's conduction edge less the channel's. By our own rule, the glass's valence edge passes over one filled level for every 20 anions, which in oxides usually puts it 0.2 to 0.7 eV under the highest, and with nitrogen can put it further. Its conduction edge passes over up to as many empty levels that are spread over fewer than ten atoms.", "run_times": ["r²SCAN and HSE06 on the channel in our DFT code, 2 runs (3 to 12 atoms): 8 to 30 s each on 16 vCPUs (AMD EPYC, Intel Xeon).", "melt, quench and vibrations of the glass with PET-MAD, 6 runs (104 atoms): 1,650 to 1,858 s each on 4 vCPUs (AMD EPYC).", "r²SCAN relaxation of the glass in our DFT code, 6 runs (104 atoms): 216 to 1,390 s each on 16 vCPUs (AMD EPYC, Intel Xeon).", "levels of the glass in our DFT code, once with HSE06 and twice with dielectric-dependent PBE0, 6 runs (104 atoms): 281 to 527 s each on 16 vCPUs (AMD EPYC, Intel Xeon).", "melt and quench of the film with PET-MAD, 16 runs (129 atoms): 1,978 to 2,831 s each on 4 vCPUs (AMD EPYC).", "relaxation of the sheet on the film with PET-MAD and D3, 16 runs (165 atoms): 422 to 698 s each on 4 vCPUs (AMD EPYC).", "r²SCAN+rVV10 relaxation of the stack in our DFT code, 15 runs (165 atoms): 76 to 164 s each on 16 vCPUs (AMD EPYC, Intel Xeon).", "r²SCAN+rVV10 relaxation of the stack in our DFT code, with no result as it stopped with an error, 2 runs: 243 to 334 s each on 16 vCPUs (AMD EPYC)."]}